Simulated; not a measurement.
{"material": "amorphous Ga₀.₅La₀.₅O₁.₀₉N₀.₂₇ on 4H-SiC", "family": "amorphous insulators on GaN and silicon carbide", "design": {"channel": "4H-SiC", "host": "Ga", "guest": "La", "share": 0.5, "nitrogen": 0.2}, "what": "one periodic stack of amorphous Ga₀.₅La₀.₅O₁.₀₉N₀.₂₇ and 4H-SiC(0001), with two interfaces", "formula": "Ga21La21C120H24N14O54Si120", "method": "Quenched from the melt with the learned potential PET-MAD, and partly relaxed in r²SCAN with the channel's inner planes held. The barriers use this stack's line-up, HSE06 edges for the channel, and dielectric-dependent PBE0 edges for the vibrating glass. The channel is two mirrored halves, whose backs are capped with hydrogen and face each other across a gap.", "check_against_measurements": {"summary": "Barriers for holes were compared with 18 photoemission values from three groups, mostly of simple oxides on GaN. A change of insulator within one group's values was 0.63 eV off, against 1.03 eV for predicting no change, but among the metal oxides alone it was hardly better than predicting no change. Barriers for electrons failed the same check (1.6 eV off, no better than no change), and oxynitrides, the interface's own dipole and the other properties are unchecked.", "properties": {"barrier for holes": {"bar": "missed, with an error in a change of 0.63 eV, where 0.5 was allowed and predicting no change gives 1.03", "least_change_taken_as_resolved": "0.65 eV"}}, "failed": {"barrier for electrons": "an error in a change of 1.63 eV, against a bar of 0.50 and 1.60 for predicting no change"}}, "known_limit": "Against 12 measured cases on GaN and SiC, ten of this method's conduction edges were within about 0.8 eV, as often high as low. MgO's was about 3 eV too low, and that of an oxide of Al and Ti 1.5 eV too high. So a change in the barrier for electrons between insulators was no better than predicting none.", "caveats": ["By our own rule, a cell is partly crystallised if its cations' strongest Bragg peak is over half a perfect crystal's. Glassy ones have 0.15 to 0.4 of it, and some lie between.", "The hybrid's gaps of these glasses can miss those of real films by about 2 eV either way. Silica's is 9.9 eV against a measured 8.9 (Afanas'ev and Stesmans, 2000), and MgO's barriers on GaN are 2.3 eV for holes and 0.1 for electrons, against a measured 1.2 and 2.8 (Supardan and colleagues, 2019)."], "quench_ps": 13.8, "partly_crystallised": false, "strongest_bragg_peak_of_the_cations": 0.21, "barriers_ev": {"electrons": 0.132, "holes": 0.948}, "r2scan_gap_at_one_k_point_ev": 1.375, "largest_force_left_ev_angstrom": 0.119, "structure_from_learned_potential": {"lattice_angstrom": [[9.228, 5.328, 0.0], [-9.228, 5.328, 0.0], [0.0, 0.0, 46.053]], "sites_fractional": [["Si", 0.0005, 0.5011, 0.5962], ["Si", 0.1659, 0.8319, 0.5974], ["Si", 0.999, 0.0011, 0.596], ["Si", 0.1696, 0.3339, 0.5937], ["Si", 0.3297, 0.6639, 0.5953], ["Si", 0.3344, 0.165, 0.5994], ["Si", 0.5022, 0.5086, 0.5961], ["Si", 0.6639, 0.8358, 0.5947], ["Si", 0.4963, 0.9966, 0.5946], ["Si", 0.6666, 0.3374, 0.5842], ["Si", 0.8311, 0.668, 0.5948], ["Si", 0.8355, 0.1709, 0.5932], ["C", 0.1641, 0.6663, 0.5818], ["C", 0.3315, 0.0002, 0.5827], ["C", 0.1687, 0.1651, 0.5823], ["C", 0.3346, 0.5009, 0.5808], ["C", 0.4974, 0.832, 0.581], ["C", 0.4977, 0.3356, 0.582], ["C", 0.6674, 0.6705, 0.5814], ["C", 0.8325, 0.002, 0.581], ["C", 0.6655, 0.1673, 0.5806], ["C", 0.8363, 0.5039, 0.5807], ["C", 0.9997, 0.8336, 0.5825], ["C", 0.002, 0.3364, 0.5812], ["Si", 0.1663, 0.6667, 0.5409], ["Si", 0.3319, 0.9997, 0.5413], ["Si", 0.1673, 0.1657, 0.5411], ["Si", 0.3337, 0.5005, 0.5404], ["Si", 0.4989, 0.8326, 0.5403], ["Si", 0.4979, 0.3333, 0.54], ["Si", 0.6665, 0.6676, 0.5404], ["Si", 0.8335, 0.0001, 0.5403], ["Si", 0.6661, 0.1656, 0.5392], ["Si", 0.8351, 0.5018, 0.5393], ["Si", 0.0004, 0.8338, 0.5411], ["Si", 0.0012, 0.3344, 0.5402], ["C", 0.1667, 0.5, 0.5268], ["C", 0.3333, 0.8333, 0.5268], ["C", 0.1667, 1.0, 0.5268], ["C", 0.3333, 0.3333, 0.5268], ["C", 0.5, 0.6667, 0.5268], ["C", 0.5, 0.1667, 0.5268], ["C", 0.6667, 0.5, 0.5268], ["C", 0.8333, 0.8333, 0.5268], ["C", 0.6667, 1.0, 0.5268], ["C", 0.8333, 0.3333, 0.5268], ["C", 0.0, 0.6667, 0.5268], ["C", 0.0, 0.1667, 0.5268], ["Si", 0.1667, 0.5, 0.4857], ["Si", 0.3333, 0.8333, 0.4857], ["Si", 0.1667, 1.0, 0.4857], ["Si", 0.3333, 0.3333, 0.4857], ["Si", 0.5, 0.6667, 0.4857], ["Si", 0.5, 0.1667, 0.4857], ["Si", 0.6667, 0.5, 0.4857], ["Si", 0.8333, 0.8333, 0.4857], ["Si", 0.6667, 1.0, 0.4857], ["Si", 0.8333, 0.3333, 0.4857], ["Si", 0.0, 0.6667, 0.4857], ["Si", 0.0, 0.1667, 0.4857], ["C", 0.1667, 0.6667, 0.472], ["C", 0.3333, 0.0, 0.472], ["C", 0.1667, 0.1667, 0.472], ["C", 0.3333, 0.5, 0.472], ["C", 0.5, 0.8333, 0.472], ["C", 0.5, 0.3333, 0.472], ["C", 0.6667, 0.6667, 0.472], ["C", 0.8333, 0.0, 0.472], ["C", 0.6667, 0.1667, 0.472], ["C", 0.8333, 0.5, 0.472], ["C", 0.0, 0.8333, 0.472], ["C", 0.0, 0.3333, 0.472], ["Si", 0.1667, 0.6667, 0.431], ["Si", 0.3333, 0.0, 0.431], ["Si", 0.1667, 0.1667, 0.431], ["Si", 0.3333, 0.5, 0.431], ["Si", 0.5, 0.8333, 0.431], ["Si", 0.5, 0.3333, 0.431], ["Si", 0.6667, 0.6667, 0.431], ["Si", 0.8333, 0.0, 0.431], ["Si", 0.6667, 0.1667, 0.431], ["Si", 0.8333, 0.5, 0.431], ["Si", 0.0, 0.8333, 0.431], ["Si", 0.0, 0.3333, 0.431], ["C", 1.0, 0.5, 0.4175], ["C", 0.1667, 0.8333, 0.4175], ["C", 0.0, 0.0, 0.4175], ["C", 0.1667, 0.3333, 0.4175], ["C", 0.3333, 0.6667, 0.4175], ["C", 0.3333, 0.1667, 0.4175], ["C", 0.5, 0.5, 0.4175], ["C", 0.6667, 0.8333, 0.4175], ["C", 0.5, 1.0, 0.4175], ["C", 0.6667, 0.3333, 0.4175], ["C", 0.8333, 0.6667, 0.4175], ["C", 0.8333, 0.1667, 0.4175], ["Si", 1.0, 0.5, 0.3764], ["Si", 0.1667, 0.8333, 0.3764], ["Si", 0.0, 0.0, 0.3764], ["Si", 0.1667, 0.3333, 0.3764], ["Si", 0.3333, 0.6667, 0.3764], ["Si", 0.3333, 0.1667, 0.3764], ["Si", 0.5, 0.5, 0.3764], ["Si", 0.6667, 0.8333, 0.3764], ["Si", 0.5, 1.0, 0.3764], ["Si", 0.6667, 0.3333, 0.3764], ["Si", 0.8333, 0.6667, 0.3764], ["Si", 0.8333, 0.1667, 0.3764], ["C", 0.1667, 0.6667, 0.3627], ["C", 0.3333, 0.0, 0.3627], ["C", 0.1667, 0.1667, 0.3627], ["C", 0.3333, 0.5, 0.3627], ["C", 0.5, 0.8333, 0.3627], ["C", 0.5, 0.3333, 0.3627], ["C", 0.6667, 0.6667, 0.3627], ["C", 0.8333, 0.0, 0.3627], ["C", 0.6667, 0.1667, 0.3627], ["C", 0.8333, 0.5, 0.3627], ["C", 0.0, 0.8333, 0.3627], ["C", 0.0, 0.3333, 0.3627], ["H", 0.1667, 0.6667, 0.3394], ["H", 0.3333, 0.0, 0.3394], ["H", 0.1667, 0.1667, 0.3394], ["H", 0.3333, 0.5, 0.3394], ["H", 0.5, 0.8333, 0.3394], ["H", 0.5, 0.3333, 0.3394], ["H", 0.6667, 0.6667, 0.3394], ["H", 0.8333, 0.0, 0.3394], ["H", 0.6667, 0.1667, 0.3394], ["H", 0.8333, 0.5, 0.3394], ["H", 0.0, 0.8333, 0.3394], ["H", 0.0, 0.3333, 0.3394], ["Si", 0.007, 0.5049, 0.0011], ["Si", 0.1694, 0.8409, 0.9973], ["Si", 0.0026, 0.0066, 0.9985], ["Si", 0.1696, 0.3343, 0.0007], ["Si", 0.3364, 0.6727, 0.0024], ["Si", 0.3347, 0.1708, 0.9986], ["Si", 0.5031, 0.5047, 0.0021], ["Si", 0.672, 0.8372, 0.9991], ["Si", 0.5042, 0.0015, 0.0005], ["Si", 0.6661, 0.3338, 0.9996], ["Si", 0.8345, 0.6656, 0.9998], ["Si", 0.8343, 0.1696, 1.0], ["C", 0.1696, 0.6737, 0.0137], ["C", 0.3364, 0.004, 0.0125], ["C", 0.1692, 0.1683, 0.0136], ["C", 0.3351, 0.5036, 0.0146], ["C", 0.5048, 0.8361, 0.014], ["C", 0.5015, 0.3357, 0.0134], ["C", 0.6713, 0.6706, 0.0135], ["C", 0.8357, 0.0031, 0.0135], ["C", 0.6673, 0.1693, 0.0138], ["C", 0.8355, 0.5, 0.0133], ["C", 0.0005, 0.8361, 0.012], ["C", 0.0025, 0.3358, 0.0139], ["Si", 0.1669, 0.6683, 0.0548], ["Si", 0.3335, 0.0006, 0.054], ["Si", 0.1668, 0.1664, 0.0545], ["Si", 0.3332, 0.5003, 0.0553], ["Si", 0.5012, 0.8341, 0.055], ["Si", 0.5, 0.333, 0.0546], ["Si", 0.6681, 0.668, 0.0547], ["Si", 0.8339, 0.0004, 0.0544], ["Si", 0.6667, 0.1672, 0.0547], ["Si", 0.8336, 0.4998, 0.0547], ["Si", 0.0002, 0.834, 0.0538], ["Si", 0.0002, 0.3334, 0.0548], ["C", 0.1667, 0.5, 0.0682], ["C", 0.3333, 0.8333, 0.0682], ["C", 0.1667, 1.0, 0.0682], ["C", 0.3333, 0.3333, 0.0682], ["C", 0.5, 0.6667, 0.0682], ["C", 0.5, 0.1667, 0.0682], ["C", 0.6667, 0.5, 0.0682], ["C", 0.8333, 0.8333, 0.0682], ["C", 0.6667, 1.0, 0.0682], ["C", 0.8333, 0.3333, 0.0682], ["C", 0.0, 0.6667, 0.0682], ["C", 0.0, 0.1667, 0.0682], ["Si", 0.1667, 0.5, 0.1093], ["Si", 0.3333, 0.8333, 0.1093], ["Si", 0.1667, 1.0, 0.1093], ["Si", 0.3333, 0.3333, 0.1093], ["Si", 0.5, 0.6667, 0.1093], ["Si", 0.5, 0.1667, 0.1093], ["Si", 0.6667, 0.5, 0.1093], ["Si", 0.8333, 0.8333, 0.1093], ["Si", 0.6667, 1.0, 0.1093], ["Si", 0.8333, 0.3333, 0.1093], ["Si", 0.0, 0.6667, 0.1093], ["Si", 0.0, 0.1667, 0.1093], ["C", 0.1667, 0.6667, 0.123], ["C", 0.3333, 0.0, 0.123], ["C", 0.1667, 0.1667, 0.123], ["C", 0.3333, 0.5, 0.123], ["C", 0.5, 0.8333, 0.123], ["C", 0.5, 0.3333, 0.123], ["C", 0.6667, 0.6667, 0.123], ["C", 0.8333, 0.0, 0.123], ["C", 0.6667, 0.1667, 0.123], ["C", 0.8333, 0.5, 0.123], ["C", 0.0, 0.8333, 0.123], ["C", 0.0, 0.3333, 0.123], ["Si", 0.1667, 0.6667, 0.164], ["Si", 0.3333, 0.0, 0.164], ["Si", 0.1667, 0.1667, 0.164], ["Si", 0.3333, 0.5, 0.164], ["Si", 0.5, 0.8333, 0.164], ["Si", 0.5, 0.3333, 0.164], ["Si", 0.6667, 0.6667, 0.164], ["Si", 0.8333, 0.0, 0.164], ["Si", 0.6667, 0.1667, 0.164], ["Si", 0.8333, 0.5, 0.164], ["Si", 0.0, 0.8333, 0.164], ["Si", 0.0, 0.3333, 0.164], ["C", 1.0, 0.5, 0.1776], ["C", 0.1667, 0.8333, 0.1776], ["C", 0.0, 0.0, 0.1776], ["C", 0.1667, 0.3333, 0.1776], ["C", 0.3333, 0.6667, 0.1776], ["C", 0.3333, 0.1667, 0.1776], ["C", 0.5, 0.5, 0.1776], ["C", 0.6667, 0.8333, 0.1776], ["C", 0.5, 1.0, 0.1776], ["C", 0.6667, 0.3333, 0.1776], ["C", 0.8333, 0.6667, 0.1776], ["C", 0.8333, 0.1667, 0.1776], ["Si", 1.0, 0.5, 0.2187], ["Si", 0.1667, 0.8333, 0.2187], ["Si", 0.0, 0.0, 0.2187], ["Si", 0.1667, 0.3333, 0.2187], ["Si", 0.3333, 0.6667, 0.2187], ["Si", 0.3333, 0.1667, 0.2187], ["Si", 0.5, 0.5, 0.2187], ["Si", 0.6667, 0.8333, 0.2187], ["Si", 0.5, 1.0, 0.2187], ["Si", 0.6667, 0.3333, 0.2187], ["Si", 0.8333, 0.6667, 0.2187], ["Si", 0.8333, 0.1667, 0.2187], ["C", 0.1667, 0.6667, 0.2324], ["C", 0.3333, 0.0, 0.2324], ["C", 0.1667, 0.1667, 0.2324], ["C", 0.3333, 0.5, 0.2324], ["C", 0.5, 0.8333, 0.2324], ["C", 0.5, 0.3333, 0.2324], ["C", 0.6667, 0.6667, 0.2324], ["C", 0.8333, 0.0, 0.2324], ["C", 0.6667, 0.1667, 0.2324], ["C", 0.8333, 0.5, 0.2324], ["C", 0.0, 0.8333, 0.2324], ["C", 0.0, 0.3333, 0.2324], ["H", 0.1667, 0.6667, 0.2556], ["H", 0.3333, 0.0, 0.2556], ["H", 0.1667, 0.1667, 0.2556], ["H", 0.3333, 0.5, 0.2556], ["H", 0.5, 0.8333, 0.2556], ["H", 0.5, 0.3333, 0.2556], ["H", 0.6667, 0.6667, 0.2556], ["H", 0.8333, 0.0, 0.2556], ["H", 0.6667, 0.1667, 0.2556], ["H", 0.8333, 0.5, 0.2556], ["H", 0.0, 0.8333, 0.2556], ["H", 0.0, 0.3333, 0.2556], ["O", 0.1686, 0.9784, 0.9015], ["N", 0.748, 0.8605, 0.8451], ["La", 0.2831, 0.0931, 0.6952], ["O", 0.443, 0.9727, 0.7926], ["La", 0.5248, 0.8929, 0.7557], ["N", 0.854, 0.0814, 0.6833], ["O", 0.6663, 0.3435, 0.9632], ["O", 0.9567, 0.6263, 0.721], ["O", 0.4915, 0.7398, 0.7072], ["O", 0.3595, 0.4849, 0.9134], ["La", 0.318, 0.497, 0.7247], ["Ga", 0.8845, 0.9411, 0.7002], ["O", 0.1557, 0.3362, 0.7623], ["N", 0.668, 0.0187, 0.9043], ["La", 0.3974, 0.0578, 0.9305], ["La", 0.2295, 0.8474, 0.8686], ["O", 0.9379, 0.0571, 0.8904], ["La", 0.6258, 0.2558, 0.6483], ["N", 0.503, 0.5154, 0.6329], ["Ga", 0.7704, 0.523, 0.8096], ["O", 0.7173, 0.1481, 0.7384], ["O", 0.1737, 0.8747, 0.7649], ["Ga", 0.8229, 0.0068, 0.6456], ["O", 0.5197, 0.9982, 0.9647], ["O", 0.1196, 0.8774, 0.829], ["O", 0.51, 0.0072, 0.6293], ["Ga", 0.6461, 0.7095, 0.7153], ["O", 0.7685, 0.8866, 0.7369], ["N", 0.0178, 0.5092, 0.9623], ["Ga", 0.1815, 0.6884, 0.9458], ["O", 0.2492, 0.223, 0.8115], ["Ga", 0.724, 0.1352, 0.699], ["La", 0.0389, 0.0331, 0.8419], ["O", 0.7713, 0.6915, 0.7935], ["Ga", 0.1532, 0.686, 0.7226], ["O", 0.8238, 0.6423, 0.9634], ["O", 0.7212, 0.0217, 0.7921], ["La", 0.442, 0.3114, 0.8524], ["Ga", 0.2205, 0.3637, 0.7987], ["O", 0.6319, 0.4372, 0.6781], ["La", 0.9565, 0.8421, 0.9302], ["O", 0.1624, 0.8239, 0.6327], ["Ga", 0.7376, 0.8974, 0.8876], ["O", 0.5772, 0.4027, 0.7933], ["O", 0.2347, 0.6988, 0.9083], ["La", 0.0367, 0.3509, 0.6664], ["O", 0.4276, 0.1969, 0.734], ["O", 0.4271, 0.0898, 0.848], ["O", 0.2651, 0.3293, 0.6854], ["Ga", 0.8674, 0.4728, 0.8699], ["O", 0.677, 0.8433, 0.9634], ["O", 0.0566, 0.0073, 0.7192], ["O", 0.982, 0.0007, 0.6313], ["La", 0.9121, 0.1286, 0.7588], ["Ga", 0.3355, 0.5127, 0.9512], ["Ga", 0.0024, 0.3278, 0.95], ["O", 0.2451, 0.5178, 0.8183], ["O", 0.2202, 0.8415, 0.6954], ["Ga", 0.6997, 0.6663, 0.8596], ["N", 0.1748, 0.3413, 0.9634], ["O", 0.0087, 0.0159, 0.9631], ["O", 0.8302, 0.174, 0.6288], ["La", 0.1857, 0.2094, 0.917], ["O", 0.0201, 0.334, 0.9096], ["O", 0.3342, 0.6731, 0.9657], ["Ga", 0.6643, 0.6075, 0.6566], ["N", 0.5715, 0.5398, 0.7369], ["La", 0.4024, 0.8218, 0.6659], ["O", 0.4981, 0.5155, 0.9666], ["Ga", 0.3434, 0.3477, 0.6484], ["O", 0.3226, 0.6606, 0.63], ["O", 0.9822, 0.4925, 0.6315], ["O", 0.925, 0.5531, 0.7875], ["La", 0.5929, 0.498, 0.9223], ["Ga", 0.7441, 0.8582, 0.8039], ["La", 0.9902, 0.678, 0.6675], ["O", 0.391, 0.7842, 0.8442], ["O", 0.6657, 0.8451, 0.6305], ["Ga", 0.6864, 0.0057, 0.9456], ["O", 0.814, 0.3286, 0.6858], ["Ga", 0.8433, 0.4819, 0.9482], ["O", 0.8275, 0.5012, 0.9093], ["La", 0.1619, 0.6986, 0.8002], ["O", 0.5378, 0.0815, 0.6856], ["N", 0.1736, 0.846, 0.9599], ["La", 0.5957, 0.0356, 0.8351], ["La", 0.3407, 0.1046, 0.7802], ["O", 0.4886, 0.5624, 0.8521], ["O", 0.44, 0.2669, 0.9033], ["O", 0.9483, 0.9851, 0.7915], ["La", 0.2186, 0.5071, 0.8754], ["O", 0.8163, 0.2752, 0.8626], ["N", 0.3581, 0.1841, 0.6365], ["La", 0.6765, 0.3869, 0.7254], ["O", 0.2652, 0.6758, 0.7518], ["O", 0.3388, 0.1775, 0.9631], ["Ga", 0.4478, 0.667, 0.8257], ["O", 0.1673, 0.5607, 0.6944], ["La", 0.9451, 0.7924, 0.7552], ["Ga", 0.853, 0.1843, 0.893], ["O", 0.0569, 0.5883, 0.8568], ["N", 0.8325, 0.1742, 0.963], ["O", 0.8205, 0.6478, 0.6301], ["N", 0.7333, 0.7274, 0.8993], ["O", 0.1765, 0.3363, 0.629], ["N", 0.7826, 0.7483, 0.685], ["Ga", 0.5816, 0.5697, 0.7769], ["N", 0.733, 0.5097, 0.8495], ["O", 0.2059, 0.2715, 0.8675], ["N", 0.5356, 0.7131, 0.7894]]}, "structure_after_r2scan": {"lattice_angstrom": [[9.228, 5.328, 0.0], [-9.228, 5.328, 0.0], [0.0, 0.0, 46.053]], "sites_fractional": [["Si", 0.9985, 0.498, 0.5963], ["Si", 0.1635, 0.8287, 0.5981], ["Si", 0.9973, 0.9993, 0.5963], ["Si", 0.1672, 0.3318, 0.5938], ["Si", 0.3278, 0.6616, 0.5956], ["Si", 0.3314, 0.162, 0.5994], ["Si", 0.4998, 0.5064, 0.5964], ["Si", 0.6622, 0.8331, 0.5951], ["Si", 0.4934, 0.9929, 0.5948], ["Si", 0.6651, 0.3358, 0.5841], ["Si", 0.8291, 0.6656, 0.5953], ["Si", 0.8338, 0.1685, 0.5936], ["C", 0.1623, 0.6642, 0.582], ["C", 0.3291, 0.9971, 0.5828], ["C", 0.1665, 0.1633, 0.5823], ["C", 0.3325, 0.4987, 0.5808], ["C", 0.4961, 0.8297, 0.5812], ["C", 0.4964, 0.3335, 0.5822], ["C", 0.6658, 0.6683, 0.5816], ["C", 0.8309, 0.9999, 0.5812], ["C", 0.6637, 0.1655, 0.581], ["C", 0.8345, 0.5017, 0.5808], ["C", 0.9981, 0.8319, 0.583], ["C", 0.9998, 0.3339, 0.5813], ["Si", 0.1661, 0.6662, 0.5411], ["Si", 0.3311, 0.9987, 0.5415], ["Si", 0.1667, 0.1649, 0.5412], ["Si", 0.3336, 0.5004, 0.5405], ["Si", 0.4985, 0.8319, 0.5406], ["Si", 0.4977, 0.3329, 0.5399], ["Si", 0.6663, 0.6675, 0.5407], ["Si", 0.8335, 0.9998, 0.5405], ["Si", 0.6658, 0.1652, 0.5392], ["Si", 0.8352, 0.5018, 0.5393], ["Si", 0.0, 0.8336, 0.5414], ["Si", 0.001, 0.3339, 0.5404], ["C", 0.1667, 0.5, 0.5268], ["C", 0.3333, 0.8333, 0.5268], ["C", 0.1667, 1.0, 0.5268], ["C", 0.3333, 0.3333, 0.5268], ["C", 0.5, 0.6667, 0.5268], ["C", 0.5, 0.1667, 0.5268], ["C", 0.6667, 0.5, 0.5268], ["C", 0.8333, 0.8333, 0.5268], ["C", 0.6667, 1.0, 0.5268], ["C", 0.8333, 0.3333, 0.5268], ["C", 0.0, 0.6667, 0.5268], ["C", 0.0, 0.1667, 0.5268], ["Si", 0.1667, 0.5, 0.4857], ["Si", 0.3333, 0.8333, 0.4857], ["Si", 0.1667, 1.0, 0.4857], ["Si", 0.3333, 0.3333, 0.4857], ["Si", 0.5, 0.6667, 0.4857], ["Si", 0.5, 0.1667, 0.4857], ["Si", 0.6667, 0.5, 0.4857], ["Si", 0.8333, 0.8333, 0.4857], ["Si", 0.6667, 1.0, 0.4857], ["Si", 0.8333, 0.3333, 0.4857], ["Si", 0.0, 0.6667, 0.4857], ["Si", 0.0, 0.1667, 0.4857], ["C", 0.1667, 0.6667, 0.472], ["C", 0.3333, 0.0, 0.472], ["C", 0.1667, 0.1667, 0.472], ["C", 0.3333, 0.5, 0.472], ["C", 0.5, 0.8333, 0.472], ["C", 0.5, 0.3333, 0.472], ["C", 0.6667, 0.6667, 0.472], ["C", 0.8333, 0.0, 0.472], ["C", 0.6667, 0.1667, 0.472], ["C", 0.8333, 0.5, 0.472], ["C", 0.0, 0.8333, 0.472], ["C", 0.0, 0.3333, 0.472], ["Si", 0.1667, 0.6667, 0.431], ["Si", 0.3333, 0.0, 0.431], ["Si", 0.1667, 0.1667, 0.431], ["Si", 0.3333, 0.5, 0.431], ["Si", 0.5, 0.8333, 0.431], ["Si", 0.5, 0.3333, 0.431], ["Si", 0.6667, 0.6667, 0.431], ["Si", 0.8333, 0.0, 0.431], ["Si", 0.6667, 0.1667, 0.431], ["Si", 0.8333, 0.5, 0.431], ["Si", 0.0, 0.8333, 0.431], ["Si", 0.0, 0.3333, 0.431], ["C", 1.0, 0.5, 0.4175], ["C", 0.1667, 0.8333, 0.4175], ["C", 0.0, 0.0, 0.4175], ["C", 0.1667, 0.3333, 0.4175], ["C", 0.3333, 0.6667, 0.4175], ["C", 0.3333, 0.1667, 0.4175], ["C", 0.5, 0.5, 0.4175], ["C", 0.6667, 0.8333, 0.4175], ["C", 0.5, 1.0, 0.4175], ["C", 0.6667, 0.3333, 0.4175], ["C", 0.8333, 0.6667, 0.4175], ["C", 0.8333, 0.1667, 0.4175], ["Si", 1.0, 0.5, 0.3764], ["Si", 0.1667, 0.8333, 0.3764], ["Si", 0.0, 0.0, 0.3764], ["Si", 0.1667, 0.3333, 0.3764], ["Si", 0.3333, 0.6667, 0.3764], ["Si", 0.3333, 0.1667, 0.3764], ["Si", 0.5, 0.5, 0.3764], ["Si", 0.6667, 0.8333, 0.3764], ["Si", 0.5, 1.0, 0.3764], ["Si", 0.6667, 0.3333, 0.3764], ["Si", 0.8333, 0.6667, 0.3764], ["Si", 0.8333, 0.1667, 0.3764], ["C", 0.1667, 0.6667, 0.3627], ["C", 0.3333, 0.0, 0.3627], ["C", 0.1667, 0.1667, 0.3627], ["C", 0.3333, 0.5, 0.3627], ["C", 0.5, 0.8333, 0.3627], ["C", 0.5, 0.3333, 0.3627], ["C", 0.6667, 0.6667, 0.3627], ["C", 0.8333, 0.0, 0.3627], ["C", 0.6667, 0.1667, 0.3627], ["C", 0.8333, 0.5, 0.3627], ["C", 0.0, 0.8333, 0.3627], ["C", 0.0, 0.3333, 0.3627], ["H", 0.1667, 0.6667, 0.3394], ["H", 0.3333, 0.0, 0.3394], ["H", 0.1667, 0.1667, 0.3394], ["H", 0.3333, 0.5, 0.3394], ["H", 0.5, 0.8333, 0.3394], ["H", 0.5, 0.3333, 0.3394], ["H", 0.6667, 0.6667, 0.3394], ["H", 0.8333, 0.0, 0.3394], ["H", 0.6667, 0.1667, 0.3394], ["H", 0.8333, 0.5, 0.3394], ["H", 0.0, 0.8333, 0.3394], ["H", 0.0, 0.3333, 0.3394], ["Si", 0.0058, 0.5017, 0.0012], ["Si", 0.1685, 0.8376, 0.9972], ["Si", 0.0013, 0.0038, 0.9985], ["Si", 0.1685, 0.3314, 0.0007], ["Si", 0.3359, 0.67, 0.0023], ["Si", 0.3342, 0.1675, 0.9983], ["Si", 0.502, 0.5022, 0.002], ["Si", 0.6707, 0.8347, 0.9994], ["Si", 0.5029, 0.9995, 0.0005], ["Si", 0.6647, 0.3317, 0.9998], ["Si", 0.833, 0.6626, 0.0], ["Si", 0.8326, 0.167, 0.0001], ["C", 0.1689, 0.6709, 0.0137], ["C", 0.3353, 0.0013, 0.0125], ["C", 0.1686, 0.1658, 0.0134], ["C", 0.3343, 0.5012, 0.0145], ["C", 0.5035, 0.8339, 0.0141], ["C", 0.5002, 0.3336, 0.0134], ["C", 0.6701, 0.668, 0.0136], ["C", 0.8349, 0.0012, 0.0136], ["C", 0.6662, 0.1673, 0.0139], ["C", 0.8349, 0.4979, 0.0135], ["C", 0.9997, 0.8338, 0.0119], ["C", 0.0016, 0.3332, 0.014], ["Si", 0.1668, 0.6679, 0.0547], ["Si", 0.3333, 0.0001, 0.0539], ["Si", 0.1668, 0.166, 0.0543], ["Si", 0.3331, 0.4999, 0.0552], ["Si", 0.5009, 0.8336, 0.0549], ["Si", 0.4997, 0.3326, 0.0545], ["Si", 0.6678, 0.6676, 0.0547], ["Si", 0.8338, 0.0001, 0.0543], ["Si", 0.6663, 0.1668, 0.0547], ["Si", 0.8335, 0.4993, 0.0547], ["Si", 0.0, 0.8336, 0.0537], ["Si", 0.9999, 0.3328, 0.0548], ["C", 0.1667, 0.5, 0.0682], ["C", 0.3333, 0.8333, 0.0682], ["C", 0.1667, 1.0, 0.0682], ["C", 0.3333, 0.3333, 0.0682], ["C", 0.5, 0.6667, 0.0682], ["C", 0.5, 0.1667, 0.0682], ["C", 0.6667, 0.5, 0.0682], ["C", 0.8333, 0.8333, 0.0682], ["C", 0.6667, 1.0, 0.0682], ["C", 0.8333, 0.3333, 0.0682], ["C", 0.0, 0.6667, 0.0682], ["C", 0.0, 0.1667, 0.0682], ["Si", 0.1667, 0.5, 0.1093], ["Si", 0.3333, 0.8333, 0.1093], ["Si", 0.1667, 1.0, 0.1093], ["Si", 0.3333, 0.3333, 0.1093], ["Si", 0.5, 0.6667, 0.1093], ["Si", 0.5, 0.1667, 0.1093], ["Si", 0.6667, 0.5, 0.1093], ["Si", 0.8333, 0.8333, 0.1093], ["Si", 0.6667, 1.0, 0.1093], ["Si", 0.8333, 0.3333, 0.1093], ["Si", 0.0, 0.6667, 0.1093], ["Si", 0.0, 0.1667, 0.1093], ["C", 0.1667, 0.6667, 0.123], ["C", 0.3333, 0.0, 0.123], ["C", 0.1667, 0.1667, 0.123], ["C", 0.3333, 0.5, 0.123], ["C", 0.5, 0.8333, 0.123], ["C", 0.5, 0.3333, 0.123], ["C", 0.6667, 0.6667, 0.123], ["C", 0.8333, 0.0, 0.123], ["C", 0.6667, 0.1667, 0.123], ["C", 0.8333, 0.5, 0.123], ["C", 0.0, 0.8333, 0.123], ["C", 0.0, 0.3333, 0.123], ["Si", 0.1667, 0.6667, 0.164], ["Si", 0.3333, 0.0, 0.164], ["Si", 0.1667, 0.1667, 0.164], ["Si", 0.3333, 0.5, 0.164], ["Si", 0.5, 0.8333, 0.164], ["Si", 0.5, 0.3333, 0.164], ["Si", 0.6667, 0.6667, 0.164], ["Si", 0.8333, 0.0, 0.164], ["Si", 0.6667, 0.1667, 0.164], ["Si", 0.8333, 0.5, 0.164], ["Si", 0.0, 0.8333, 0.164], ["Si", 0.0, 0.3333, 0.164], ["C", 1.0, 0.5, 0.1776], ["C", 0.1667, 0.8333, 0.1776], ["C", 0.0, 0.0, 0.1776], ["C", 0.1667, 0.3333, 0.1776], ["C", 0.3333, 0.6667, 0.1776], ["C", 0.3333, 0.1667, 0.1776], ["C", 0.5, 0.5, 0.1776], ["C", 0.6667, 0.8333, 0.1776], ["C", 0.5, 1.0, 0.1776], ["C", 0.6667, 0.3333, 0.1776], ["C", 0.8333, 0.6667, 0.1776], ["C", 0.8333, 0.1667, 0.1776], ["Si", 1.0, 0.5, 0.2187], ["Si", 0.1667, 0.8333, 0.2187], ["Si", 0.0, 0.0, 0.2187], ["Si", 0.1667, 0.3333, 0.2187], ["Si", 0.3333, 0.6667, 0.2187], ["Si", 0.3333, 0.1667, 0.2187], ["Si", 0.5, 0.5, 0.2187], ["Si", 0.6667, 0.8333, 0.2187], ["Si", 0.5, 1.0, 0.2187], ["Si", 0.6667, 0.3333, 0.2187], ["Si", 0.8333, 0.6667, 0.2187], ["Si", 0.8333, 0.1667, 0.2187], ["C", 0.1667, 0.6667, 0.2324], ["C", 0.3333, 0.0, 0.2324], ["C", 0.1667, 0.1667, 0.2324], ["C", 0.3333, 0.5, 0.2324], ["C", 0.5, 0.8333, 0.2324], ["C", 0.5, 0.3333, 0.2324], ["C", 0.6667, 0.6667, 0.2324], ["C", 0.8333, 0.0, 0.2324], ["C", 0.6667, 0.1667, 0.2324], ["C", 0.8333, 0.5, 0.2324], ["C", 0.0, 0.8333, 0.2324], ["C", 0.0, 0.3333, 0.2324], ["H", 0.1667, 0.6667, 0.2556], ["H", 0.3333, 0.0, 0.2556], ["H", 0.1667, 0.1667, 0.2556], ["H", 0.3333, 0.5, 0.2556], ["H", 0.5, 0.8333, 0.2556], ["H", 0.5, 0.3333, 0.2556], ["H", 0.6667, 0.6667, 0.2556], ["H", 0.8333, 0.0, 0.2556], ["H", 0.6667, 0.1667, 0.2556], ["H", 0.8333, 0.5, 0.2556], ["H", 0.0, 0.8333, 0.2556], ["H", 0.0, 0.3333, 0.2556], ["O", 0.1574, 0.9637, 0.9006], ["N", 0.7369, 0.8459, 0.8458], ["La", 0.2691, 0.0828, 0.6941], ["O", 0.4339, 0.969, 0.7932], ["La", 0.5147, 0.8814, 0.7566], ["N", 0.8489, 0.0706, 0.6841], ["O", 0.665, 0.3414, 0.9635], ["O", 0.9437, 0.61, 0.7216], ["O", 0.4821, 0.7309, 0.7074], ["O", 0.3548, 0.4749, 0.9133], ["La", 0.3035, 0.4872, 0.7246], ["Ga", 0.8748, 0.9266, 0.7008], ["O", 0.1496, 0.3148, 0.7623], ["N", 0.6641, 0.0077, 0.9051], ["La", 0.3923, 0.0441, 0.9292], ["La", 0.2183, 0.8292, 0.8685], ["O", 0.9307, 0.0426, 0.8909], ["La", 0.6191, 0.2441, 0.6487], ["N", 0.4982, 0.5112, 0.6332], ["Ga", 0.7518, 0.5035, 0.8105], ["O", 0.7069, 0.1307, 0.7388], ["O", 0.1555, 0.8319, 0.7605], ["Ga", 0.8208, 0.0025, 0.6458], ["O", 0.5172, 0.9959, 0.9648], ["O", 0.1177, 0.8649, 0.8269], ["O", 0.5052, 0.0003, 0.6297], ["Ga", 0.6328, 0.6944, 0.7153], ["O", 0.7569, 0.8694, 0.7374], ["N", 0.0159, 0.5037, 0.9625], ["Ga", 0.1783, 0.6813, 0.9459], ["O", 0.2404, 0.2009, 0.812], ["Ga", 0.7177, 0.1231, 0.6994], ["La", 0.0312, 0.0147, 0.8427], ["O", 0.7571, 0.6741, 0.7949], ["Ga", 0.1455, 0.6888, 0.726], ["O", 0.8229, 0.637, 0.9637], ["O", 0.7132, 0.0066, 0.7929], ["La", 0.4321, 0.29, 0.8521], ["Ga", 0.2169, 0.3436, 0.7984], ["O", 0.6214, 0.4254, 0.6783], ["La", 0.949, 0.8336, 0.9306], ["O", 0.1589, 0.8179, 0.6335], ["Ga", 0.7288, 0.8832, 0.8882], ["O", 0.5581, 0.3873, 0.795], ["O", 0.2305, 0.6887, 0.9083], ["La", 0.0313, 0.3454, 0.6663], ["O", 0.4071, 0.1764, 0.7339], ["O", 0.4234, 0.0661, 0.8554], ["O", 0.2543, 0.3204, 0.6852], ["Ga", 0.8572, 0.4554, 0.8699], ["O", 0.6755, 0.84, 0.9639], ["O", 0.0456, 0.9929, 0.7208], ["O", 0.9817, 0.0004, 0.6317], ["La", 0.9042, 0.1104, 0.7588], ["Ga", 0.3336, 0.5076, 0.9509], ["Ga", 0.0003, 0.3226, 0.9495], ["O", 0.2334, 0.4943, 0.8181], ["O", 0.2105, 0.8341, 0.6964], ["Ga", 0.6877, 0.6508, 0.86], ["N", 0.1726, 0.3379, 0.9633], ["O", 0.0061, 0.0113, 0.9629], ["O", 0.8262, 0.1694, 0.6293], ["La", 0.1819, 0.1994, 0.9173], ["O", 0.0153, 0.3229, 0.9092], ["O", 0.3327, 0.6679, 0.9656], ["Ga", 0.6601, 0.599, 0.6567], ["N", 0.5634, 0.5266, 0.7374], ["La", 0.3914, 0.8138, 0.6663], ["O", 0.496, 0.5123, 0.9665], ["Ga", 0.3384, 0.3433, 0.6483], ["O", 0.3202, 0.6562, 0.6303], ["O", 0.9769, 0.4857, 0.6316], ["O", 0.9055, 0.5313, 0.7883], ["La", 0.5877, 0.483, 0.9226], ["Ga", 0.7346, 0.8433, 0.8044], ["La", 0.9849, 0.663, 0.6686], ["O", 0.3763, 0.7619, 0.8442], ["O", 0.6646, 0.841, 0.6309], ["Ga", 0.684, 0.0013, 0.9461], ["O", 0.806, 0.3172, 0.6866], ["Ga", 0.8421, 0.4758, 0.9484], ["O", 0.8242, 0.4894, 0.9095], ["La", 0.1415, 0.667, 0.801], ["O", 0.5314, 0.0746, 0.6863], ["N", 0.1725, 0.8404, 0.9597], ["La", 0.5864, 0.0172, 0.8361], ["La", 0.304, 0.0685, 0.7783], ["O", 0.4779, 0.5456, 0.8523], ["O", 0.4321, 0.2564, 0.9035], ["O", 0.9405, 0.9677, 0.7919], ["La", 0.2145, 0.4939, 0.8753], ["O", 0.8068, 0.2584, 0.8624], ["N", 0.3541, 0.1804, 0.6364], ["La", 0.6587, 0.3659, 0.7249], ["O", 0.2547, 0.653, 0.7527], ["O", 0.3387, 0.1694, 0.9627], ["Ga", 0.4355, 0.6476, 0.8254], ["O", 0.1543, 0.555, 0.6947], ["La", 0.9209, 0.7652, 0.7549], ["Ga", 0.8475, 0.1712, 0.8929], ["O", 0.0464, 0.5695, 0.8562], ["N", 0.8297, 0.172, 0.9631], ["O", 0.8176, 0.6421, 0.6306], ["N", 0.7271, 0.7134, 0.8997], ["O", 0.1725, 0.3327, 0.629], ["N", 0.775, 0.7342, 0.6861], ["Ga", 0.5677, 0.5542, 0.7773], ["N", 0.721, 0.4929, 0.8507], ["O", 0.1983, 0.2563, 0.8673], ["N", 0.5254, 0.7007, 0.7897]]}, "definitions": "The barrier for holes is the channel's valence edge less the insulator's, and that for electrons is the insulator's conduction edge less the channel's. By our own rule, the glass's valence edge passes over one filled level for every 20 anions, which in oxides usually puts it 0.2 to 0.7 eV under the highest, and with nitrogen can put it further. Its conduction edge passes over up to as many empty levels that are spread over fewer than ten atoms.", "run_times": ["r²SCAN and HSE06 on the channel's crystal (8 atoms): 8 s on 16 vCPUs (Intel Xeon).", "melt, quench and vibrations of the glass with PET-MAD, 6 runs (104 atoms): 1,537 to 4,148 s each on 4 vCPUs (AMD EPYC).", "r²SCAN relaxation of the glass in the DFT code, 6 runs (104 atoms): 262 to 788 s each on 16 vCPUs (Intel Xeon).", "levels of the glass in the DFT code, once with HSE06 and twice with dielectric-dependent PBE0, 6 runs (104 atoms): 551 to 705 s each on 16 vCPUs (Intel Xeon).", "melt and quench of the insulator on the channel with PET-MAD, 10 runs (278 atoms): 1,069 to 2,446 s each on 16 vCPUs (AMD EPYC).", "r²SCAN relaxation of the stack in the DFT code, 10 runs (374 atoms): 213 to 881 s each on 16 vCPUs (Intel Xeon)."]}